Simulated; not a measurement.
{"formula": "Ba2TiVO6", "space_group": "I4/mmm", "property": "effective masses", "method": {"name": "r²SCAN+U without spin–orbit coupling or phonons, as the bare bands' conductivity masses, averaged over each edge's carriers at 300 K", "program": "The DFT code and BoltzTraP2 26.3.1"}, "notes": ["A carrier's mass is the harmonic mean over directions.", "The distance to the next band is the least at one k-point, among the states within 0.1 eV of the edge.", "The masses are averaged over magnetic domains.", "The moments are held in their order, which a real crystal may have lost at 300 K. Another order, even of nearly the same energy, can halve or double a heavy mass.", "These masses can depend strongly on the U, and with the same U two codes differed by a quarter in one of our tests. Real carriers in such a crystal may hop as small polarons, which are left out.", "The remaining notes are on the crystal's structure and ground state.", "r²SCAN+U can choose the wrong magnetic order, or give one to a crystal that really has none.", "A U can give moments to a compound with one d electron that really has none, as it does the metal SrVO₃, and VO₂, whose ions really pair."], "caution": "Some of these results are doubtful; see the notes after them.", "values": {"electron_mass_mₑ": 0.94, "electron_masses_by_direction_mₑ": {"in the ab plane": 1.3, "along c": 0.62}, "electron_density_of_states_mass_mₑ": 2.2, "effective_density_of_conduction_states_at_300_K_per_cm3": 8e+19, "distance_to_the_next_conduction_band_of_its_spin_eV": 0.08, "hole_mass_mₑ": 3.4, "hole_masses_by_direction_mₑ": {"in the ab plane": 2.5, "along c": 17}, "hole_density_of_states_mass_mₑ": 3.9, "effective_density_of_valence_states_at_300_K_per_cm3": 1.9e+20, "distance_to_the_next_valence_band_of_its_spin_eV": 0.98}, "structure": {"cell": {"a": 5.67, "c": 7.851}, "sites": [["Ba", "4d", 0, 0.5, 0.25], ["Ti", "2a", 0, 0, 0], ["V", "2b", 0, 0, 0.5], ["O", "4e", 0, 0, 0.263], ["O", "8h", 0.2454, 0.2454, 0]], "relaxed_in": "r²SCAN+U (U = 1.4 eV on Ti and 1 eV on V)", "starting_structure": "a calculated one from the Alexandria database"}, "ground_state": {"method": "r²SCAN+U", "program": "dft", "energy_above_hull_meV_per_atom": 46, "magnetic_order": "antiferromagnetic"}, "notes_on_the_results": {"notes": ["The gap of these bands, 0.71 eV, is well under HSE06's, 2.03, but HSE06 can overstate the gaps of such compounds, so either may be the nearer.", "The magnetic cell is twice as large as the crystal's primitive cell. That folds the bands, so the next band can be the same one, brought from another wavevector.", "The remaining notes are on the crystal's structure and ground state.", "The lowest calculated mixture of competing phases rests on the fitted energy of V, with which that metal's compounds are usually off by 0.1 eV for each of its atoms, and seldom by over 0.3. Alloys and other metal-rich compounds of V are left out in r²SCAN+U, and one of them might lower the mixture."], "on_the_method": {"known_error": "We have no test on magnets or on bands as narrow as its holes', whose masses depend strongly on the functional and the U, and whose real carriers often hop as small polarons."}}, "run_times": {"this_property": ["r²SCAN+U single point with band energies, 6 runs (20 atoms, 192 k-points, spin-polarised): from 14 s (bands at 1 k-point) to 55 s (bands at 249 k-points) on 16 vCPUs (AMD EPYC), summing to 3.7 min.", "BoltzTraP2, band interpolation and Boltzmann transport (20 atoms, 6 bands, 535 irreducible k-points): 5 s on 4 vCPUs (AMD EPYC).", "Together these used 60 vCPU-minutes."]}}